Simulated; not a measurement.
{"formula": "Tl2MnF5·H2O", "space_group": "Cmcm", "property": "infrared spectrum", "method": {"name": "r²SCAN+U+rVV10 (U = 1.7 eV on Mn), from the harmonic vibrations at Γ and the Born charges, with those charges from Berry phases, and with the electronic permittivity in HSE06", "program": "dft", "known_error": "In our tests of r²SCAN on 200 measured infrared and Raman lines of 41 crystals, half of the frequencies were within 1.6% and nine in ten within 7%, soft ones worst, but no intensity was compared with a measurement; none of those tests was on a magnet."}, "notes": ["In our tests HSE06's electronic permittivity was 5% below the measured one in MnO, and 7 to 25% below PBEsol+U's in four oxides.", "By symmetry, the optical modes are 9Ag + 8B1g + 5B2g + 8B3g, seen in Raman spectra alone; 10B1u + 11B2u + 7B3u, seen in infrared spectra alone; and 5Au, seen in neither.", "Only a few kinds of bond are examined in naming a mode's motion, so it may also stretch others.", "The lines are at their harmonic, transverse frequencies. Stability away from Γ wasn't calculated. Intensities are areas, averaged over directions and for a mole of the formula as it's written. A relative one has the largest as 100, and is null where symmetry forbids the line. Brackets give the direction of the field that is absorbed. Only the main shares of the kinetic energy are given.", "Harmonic stretches of bonds to H lie several per cent above the real ones.", "The values leave out spin–orbit coupling.", "The remaining notes are on the crystal's structure and ground state.", "In our tests on five chlorides and bromides, the gap in r²SCAN with a U was up to 1.5 eV too narrow. We have tested no fluoride, whose gap may be several eV too narrow.", "r²SCAN+U+rVV10 can choose the wrong magnetic order, or give one to a crystal that really has none."], "caution": "Some of these results are doubtful; see the notes after them.", "structure": {"cell": {"a": 9.336, "b": 7.719, "c": 8.394}, "sites": [["Tl", "8g", 0.2112, 0.293, 0.25], ["Mn", "4a", 0, 0, 0], ["O", "4c", 0, 0.5426, 0.25], ["H", "8f", 0, 0.3816, 0.6565], ["F", "4c", 0, -0.0048, 0.25], ["F", "8e", 0.1988, 0, 0], ["F", "8f", 0, 0.243, 0.005]], "relaxed_in": "r²SCAN+U+rVV10 (U = 1.7 eV on Mn)", "starting_structure": "a calculated one from the Materials Project"}, "values": {"infrared_active_lines": 28, "strongest_line_cm-1": 3505, "its_intensity_km_per_mol": 1274, "total_intensity_km_per_mol": 5066, "highest_polar_longitudinal_frequency_cm-1": 3527, "lines": [{"frequency_cm-1": 18, "symmetry": "B1g", "relative_intensity": null, "raman_active": true, "kinetic_energy": "Tl 78%"}, {"frequency_cm-1": 36, "symmetry": "Ag", "relative_intensity": null, "raman_active": true, "kinetic_energy": "Tl 96%"}, {"frequency_cm-1": 40, "symmetry": "Au", "relative_intensity": null, "raman_active": false, "kinetic_energy": "Tl 100%"}, {"frequency_cm-1": 42, "symmetry": "B3u (∥ a)", "relative_intensity": 0, "raman_active": false, "kinetic_energy": "Tl 69%, F 16%"}, {"frequency_cm-1": 46, "symmetry": "B2g", "relative_intensity": null, "raman_active": true, "kinetic_energy": "Tl 97%"}, {"frequency_cm-1": 48, "symmetry": "B2u (∥ b)", "relative_intensity": 0, "raman_active": false, "kinetic_energy": "Tl 92%"}, {"frequency_cm-1": 48, "symmetry": "B1g", "relative_intensity": null, "raman_active": true, "kinetic_energy": "Tl 87%"}, {"frequency_cm-1": 54, "symmetry": "Ag", "relative_intensity": null, "raman_active": true, "kinetic_energy": "Tl 99%"}, {"frequency_cm-1": 61, "symmetry": "B1g", "relative_intensity": null, "raman_active": true, "kinetic_energy": "F 78%, Tl 22%"}, {"frequency_cm-1": 71, "symmetry": "B3g", "relative_intensity": null, "raman_active": true, "kinetic_energy": "Tl 98%"}, {"frequency_cm-1": 71, "symmetry": "B2u (∥ b)", "relative_intensity": 10, "raman_active": false, "kinetic_energy": "F 48%, Tl 33%, Mn 18%"}, {"frequency_cm-1": 71, "symmetry": "B3u (∥ a)", "relative_intensity": 7, "raman_active": false, "kinetic_energy": "Tl 51%, F 38%"}, {"frequency_cm-1": 76, "symmetry": "B1u (∥ c)", "relative_intensity": 9, "raman_active": false, "kinetic_energy": "F 45%, Tl 28%, Mn 22%"}, {"frequency_cm-1": 84, "symmetry": "Ag", "relative_intensity": null, "raman_active": true, "kinetic_energy": "F 91%"}, {"frequency_cm-1": 88, "symmetry": "B2g", "relative_intensity": null, "raman_active": true, "kinetic_energy": "F 98%"}, {"frequency_cm-1": 95, "symmetry": "Au", "relative_intensity": null, "raman_active": false, "kinetic_energy": "F 63%, Mn 37%"}, {"frequency_cm-1": 103, "symmetry": "B1u (∥ c)", "relative_intensity": 0, "raman_active": false, "kinetic_energy": "F 56%, Mn 35%"}, {"frequency_cm-1": 110, "symmetry": "B1g", "relative_intensity": null, "raman_active": true, "kinetic_energy": "F 93%"}, {"frequency_cm-1": 134, "symmetry": "B3u (∥ a)", "relative_intensity": 7, "raman_active": false, "kinetic_energy": "O 89%", "motion": "shifts H₂O groups"}, {"frequency_cm-1": 135, "symmetry": "B1g", "relative_intensity": null, "raman_active": true, "kinetic_energy": "O 85%", "motion": "shifts H₂O groups"}, {"frequency_cm-1": 144, "symmetry": "B3g", "relative_intensity": null, "raman_active": true, "kinetic_energy": "F 50%, O 43%"}, {"frequency_cm-1": 147, "symmetry": "B2u (∥ b)", "relative_intensity": 0, "raman_active": false, "kinetic_energy": "F 78%, O 16%"}, {"frequency_cm-1": 161, "symmetry": "B1u (∥ c)", "relative_intensity": 0, "raman_active": false, "kinetic_energy": "F 53%, O 31%"}, {"frequency_cm-1": 166, "symmetry": "B3u (∥ a)", "relative_intensity": 1, "raman_active": false, "kinetic_energy": "F 95%"}, {"frequency_cm-1": 176, "symmetry": "B2u (∥ b)", "relative_intensity": 0, "raman_active": false, "kinetic_energy": "F 56%, O 23%, Mn 16%"}, {"frequency_cm-1": 188, "symmetry": "B2g", "relative_intensity": null, "raman_active": true, "kinetic_energy": "F 99%"}, {"frequency_cm-1": 198, "symmetry": "Ag", "relative_intensity": null, "raman_active": true, "kinetic_energy": "F 53%, O 41%"}, {"frequency_cm-1": 203, "symmetry": "B1g", "relative_intensity": null, "raman_active": true, "kinetic_energy": "F 99%"}, {"frequency_cm-1": 204, "symmetry": "B2u (∥ b)", "relative_intensity": 0, "raman_active": false, "kinetic_energy": "F 86%"}, {"frequency_cm-1": 219, "symmetry": "B1u (∥ c)", "relative_intensity": 3, "raman_active": false, "kinetic_energy": "F 54%, O 23%, Mn 21%"}, {"frequency_cm-1": 226, "symmetry": "B3g", "relative_intensity": null, "raman_active": true, "kinetic_energy": "F 49%, O 47%"}, {"frequency_cm-1": 239, "symmetry": "B2u (∥ b)", "relative_intensity": 1, "raman_active": false, "kinetic_energy": "F 50%, O 28%, Mn 18%"}, {"frequency_cm-1": 243, "symmetry": "Ag", "relative_intensity": null, "raman_active": true, "kinetic_energy": "F 57%, O 38%"}, {"frequency_cm-1": 250, "symmetry": "B2g", "relative_intensity": null, "raman_active": true, "kinetic_energy": "F 100%"}, {"frequency_cm-1": 252, "symmetry": "Au", "relative_intensity": null, "raman_active": false, "kinetic_energy": "F 81%, Mn 18%"}, {"frequency_cm-1": 254, "symmetry": "B1u (∥ c)", "relative_intensity": 30, "raman_active": false, "kinetic_energy": "F 56%, Mn 31%"}, {"frequency_cm-1": 257, "symmetry": "B3u (∥ a)", "relative_intensity": 5, "raman_active": false, "kinetic_energy": "F 79%, Mn 21%"}, {"frequency_cm-1": 275, "symmetry": "B2u (∥ b)", "relative_intensity": 5, "raman_active": false, "kinetic_energy": "F 61%, Mn 21%, O 16%"}, {"frequency_cm-1": 275, "symmetry": "B1u (∥ c)", "relative_intensity": 2, "raman_active": false, "kinetic_energy": "F 74%, Mn 16%"}, {"frequency_cm-1": 290, "symmetry": "B1g", "relative_intensity": null, "raman_active": true, "kinetic_energy": "F 99%"}, {"frequency_cm-1": 320, "symmetry": "B3g", "relative_intensity": null, "raman_active": true, "kinetic_energy": "F 99%", "motion": "stretches Mn–F"}, {"frequency_cm-1": 342, "symmetry": "Ag", "relative_intensity": null, "raman_active": true, "kinetic_energy": "F 98%", "motion": "stretches Mn–F"}, {"frequency_cm-1": 358, "symmetry": "B2u (∥ b)", "relative_intensity": 0, "raman_active": false, "kinetic_energy": "Mn 54%, F 45%"}, {"frequency_cm-1": 383, "symmetry": "B3g", "relative_intensity": null, "raman_active": true, "kinetic_energy": "F 100%", "motion": "stretches Mn–F"}, {"frequency_cm-1": 390, "symmetry": "B1u (∥ c)", "relative_intensity": 13, "raman_active": false, "kinetic_energy": "F 90%", "motion": "stretches Mn–F"}, {"frequency_cm-1": 517, "symmetry": "Ag", "relative_intensity": null, "raman_active": true, "kinetic_energy": "F 100%", "motion": "stretches Mn–F"}, {"frequency_cm-1": 529, "symmetry": "B3g", "relative_intensity": null, "raman_active": true, "kinetic_energy": "F 97%", "motion": "stretches Mn–F"}, {"frequency_cm-1": 530, "symmetry": "B1u (∥ c)", "relative_intensity": 0, "raman_active": false, "kinetic_energy": "F 52%, Mn 40%", "motion": "stretches Mn–F"}, {"frequency_cm-1": 535, "symmetry": "B2u (∥ b)", "relative_intensity": 37, "raman_active": false, "kinetic_energy": "F 56%, Mn 44%", "motion": "stretches Mn–F"}, {"frequency_cm-1": 552, "symmetry": "B3u (∥ a)", "relative_intensity": 41, "raman_active": false, "kinetic_energy": "F 55%, Mn 45%", "motion": "stretches Mn–F"}, {"frequency_cm-1": 555, "symmetry": "Au", "relative_intensity": null, "raman_active": false, "kinetic_energy": "F 54%, Mn 45%", "motion": "stretches Mn–F"}, {"frequency_cm-1": 569, "symmetry": "B1u (∥ c)", "relative_intensity": 5, "raman_active": false, "kinetic_energy": "H 88%", "motion": "turns H₂O groups"}, {"frequency_cm-1": 619, "symmetry": "B3g", "relative_intensity": null, "raman_active": true, "kinetic_energy": "H 94%", "motion": "turns H₂O groups"}, {"frequency_cm-1": 710, "symmetry": "B1g", "relative_intensity": null, "raman_active": true, "kinetic_energy": "H 96%", "motion": "turns H₂O groups"}, {"frequency_cm-1": 712, "symmetry": "B3u (∥ a)", "relative_intensity": 32, "raman_active": false, "kinetic_energy": "H 96%", "motion": "turns H₂O groups"}, {"frequency_cm-1": 746, "symmetry": "B2g", "relative_intensity": null, "raman_active": true, "kinetic_energy": "H 100%", "motion": "turns H₂O groups"}, {"frequency_cm-1": 763, "symmetry": "Au", "relative_intensity": null, "raman_active": false, "kinetic_energy": "H 99%", "motion": "turns H₂O groups"}, {"frequency_cm-1": 1624, "symmetry": "B2u (∥ b)", "relative_intensity": 10, "raman_active": false, "kinetic_energy": "H 93%", "motion": "bends H₂O groups"}, {"frequency_cm-1": 1645, "symmetry": "Ag", "relative_intensity": null, "raman_active": true, "kinetic_energy": "H 94%", "motion": "bends H₂O groups"}, {"frequency_cm-1": 3454, "symmetry": "Ag", "relative_intensity": null, "raman_active": true, "kinetic_energy": "H 96%", "motion": "stretches O–H symmetrically"}, {"frequency_cm-1": 3464, "symmetry": "B2u (∥ b)", "relative_intensity": 78, "raman_active": false, "kinetic_energy": "H 96%", "motion": "stretches O–H symmetrically"}, {"frequency_cm-1": 3505, "symmetry": "B1u (∥ c)", "relative_intensity": 100, "raman_active": false, "kinetic_energy": "H 92%", "motion": "stretches O–H antisymmetrically"}, {"frequency_cm-1": 3511, "symmetry": "B3g", "relative_intensity": null, "raman_active": true, "kinetic_energy": "H 92%", "motion": "stretches O–H antisymmetrically"}]}, "ground_state": {"method": "r²SCAN+U+rVV10", "program": "dft", "energy_above_hull_meV_per_atom": 0, "magnetic_order": "antiferromagnetic"}, "notes_on_the_results": {"notes": ["The Born charges, as means over directions and each element's atoms, are 1.82 for Tl, 3.15 for Mn, −1.30 for O, 0.59 for H and −1.33 for F. A line's dipole needn't follow from the mean Born charges, since their principal values run from −1.56 to −0.90 for O, from 0.27 to 1.06 for H and from −1.94 to −0.98 for F.", "The lowest vibration at Γ, at 18 cm⁻¹, is too near zero to tell whether the crystal would distort."]}, "run_times": {"this_property": ["r²SCAN+U+rVV10 finite-difference Γ-point phonons with their ground state (22 atoms, 60 k-points, spin-polarised): 17 min on 16 vCPUs (Intel Xeon).", "r²SCAN+U+rVV10 single point with Berry-phase polarisation, 25 runs (22 atoms, 100 k-points, spin-polarised): 17 to 72 s each on 16 vCPUs (Intel Xeon), summing to 17 min.", "HSE06 single point (22 atoms, 16 k-points, spin-polarised): 3.2 min on 16 vCPUs (Intel Xeon).", "HSE06 DFPT permittivity and Born charges with their ground state (22 atoms, 16 k-points, further k-points of its own for the field's response, spin-polarised): 8.3 min on 32 vCPUs (Intel Xeon).", "Together these used 14 vCPU-hours."]}}